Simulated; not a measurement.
{"formula": "Ca3Al2N4", "space_group": "C2/c", "property": "Seebeck coefficient against doping and temperature", "of": {"carriers": "electrons"}, "method": {"name": "Boltzmann equation at a constant relaxation time, on r²SCAN's bands with spin–orbit coupling", "program": "The DFT code and BoltzTraP2 26.3.1"}, "notes": ["BoltzTraP2 interpolated the bands from 248 k-points that symmetry leaves distinct, and misses further points near the edges by about 1 meV.", "Each mass is that of one parabolic band with as many electrons and the same conductivity or Seebeck coefficient.", "The values without an axis are for grains of all orientations side by side. In so low a symmetry the axes are the conductivity's principal ones, which are found anew at each doping and temperature.", "While one sign of carrier conducts, the coefficient depends on how the relaxation time changes with energy, and not on its length. The second set of values has scattering in proportion to the density of states, which in doped crystals missed measurements by more, nearly always falling short, and sometimes had the wrong sign.", "The highest power factor is sought among the dopings of 10¹⁷ to 10²¹ per cm³ that give the coefficient the carriers' own sign, and leave the Fermi level within 0.5 eV of the gap.", "Doping only moves the Fermi level in the static crystal's bands, which is crude at 10²¹ per cm³. Phonon drag and polarons are left out, and whether the crystal can be so doped or so heated isn't calculated.", "The remaining notes are on the crystal's structure and ground state.", "The gap in r²SCAN is typically 20 to 30% too narrow, by our tests."], "caution": "Some of these results are doubtful; see the notes after them.", "values": {"net_doping_per_cm3": [1e+18, 1e+19, 1e+20, 1e+21], "seebeck_coefficient_microvolt_per_K": {"300 K": [-537, -340, -155, -40], "600 K": [-623, -425, -232, -78], "900 K": [-674, -476, -281, -110]}, "seebeck_coefficient_with_scattering_by_density_of_states_microvolt_per_K": {"300 K": [-493, -298, -121, -17], "600 K": [-578, -380, -189, -37], "900 K": [-624, -426, -231, -60]}, "seebeck_coefficient_by_axis_microvolt_per_K": {"best conducting": {"300 K": [-532, -335, -150, -40], "600 K": [-618, -420, -228, -78], "900 K": [-671, -473, -278, -109]}, "second": {"300 K": [-542, -345, -160, -41], "600 K": [-629, -431, -237, -78], "900 K": [-678, -480, -284, -109]}, "third": {"300 K": [-547, -350, -162, -39], "600 K": [-630, -432, -237, -76], "900 K": [-679, -480, -285, -112]}}, "conductivity_over_relaxation_time_1e18_per_ohm_m_s": {"300 K": [0.023, 0.23, 2.3, 20], "600 K": [0.022, 0.22, 2.2, 20], "900 K": [0.021, 0.21, 2.1, 19]}, "conductivity_over_relaxation_time_by_axis_1e18_per_ohm_m_s": {"best conducting": {"300 K": [0.038, 0.38, 3.7, 31], "600 K": [0.035, 0.35, 3.5, 30], "900 K": [0.033, 0.33, 3.2, 28]}, "second": {"300 K": [0.018, 0.18, 1.8, 18], "600 K": [0.018, 0.18, 1.8, 17], "900 K": [0.018, 0.18, 1.7, 16]}, "third": {"300 K": [0.012, 0.12, 1.3, 13], "600 K": [0.013, 0.13, 1.3, 12], "900 K": [0.012, 0.12, 1.2, 11]}}, "fermi_level_above_the_conduction_band_bottom_eV": {"300 K": [-0.1, -0.04, 0.04, 0.25], "600 K": [-0.25, -0.13, 0.0, 0.24], "900 K": [-0.42, -0.24, -0.05, 0.22]}, "conductivity_mass_in_electron_masses": {"300 K": [1.2, 1.2, 1.3, 1.4], "600 K": [1.3, 1.3, 1.3, 1.4], "900 K": [1.3, 1.3, 1.4, 1.5]}, "seebeck_mass_in_electron_masses": {"300 K": [1.4, 1.4, 1.4, 1.3], "600 K": [1.4, 1.4, 1.4, 1.3], "900 K": [1.4, 1.4, 1.4, 1.3]}, "highest_power_factor_over_relaxation_time_1e10_W_per_m_K2_s": {"300 K": 5.5, "600 K": 14, "900 K": 24}, "doping_at_that_power_factor_per_cm3": {"300 K": 1e+20, "600 K": 3e+20, "900 K": 5e+20}, "seebeck_coefficient_at_that_power_factor_microvolt_per_K": {"300 K": -142, "600 K": -142, "900 K": -150}, "gap_of_these_bands_eV": 2.95}, "structure": {"cell": {"a": 10.553, "b": 8.23, "c": 5.495, "beta": 92.14}, "sites": [["Ca", "4e", 0, 0.1014, 0.25], ["Ca", "8f", 0.1157, 0.362, 0.546], ["Al", "8f", 0.2047, 0.1187, 0.912], ["N", "8f", 0.1221, 0.319, 0.0194], ["N", "8f", 0.1632, 0.0734, 0.5817]], "relaxed_in": "r²SCAN", "starting_structure": "a measured one from the Crystallography Open Database"}, "ground_state": {"method": "r²SCAN", "program": "dft", "energy_above_hull_meV_per_atom": 0, "magnetic_order": "none"}, "notes_on_the_results": {"notes": ["The bands have a gap of 2.95 eV, against a gap of 2.96 eV without spin–orbit coupling.", "Within 0.3 eV of their bottom, the conduction bands have minima at Γ (one valley)."], "on_the_method": {"known_error": "In our only tests with gaps over 1 eV in r²SCAN, on three oxides and TiCoSb, whose gaps reach 2.2 eV, it fell short of all 14 measured coefficients, typically by a third."}}, "run_times": {"this_property": ["r²SCAN+SOC single point with band energies, 3 runs (18 atoms, 48 k-points): from 18 s (bands at 55 k-points) to 37 s (bands at 130 k-points) on 16 vCPUs (AMD EPYC), summing to 88 s.", "BoltzTraP2, band interpolation and Boltzmann transport (18 atoms, 15 bands, 248 irreducible k-points): 6 s on 4 vCPUs (Intel Xeon).", "BoltzTraP2, band interpolation and search for valleys (18 atoms, 15 bands, 248 irreducible k-points): 3 s on 4 vCPUs (Intel Xeon).", "Together these used 24 vCPU-minutes."]}}